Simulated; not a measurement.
{"formula": "LaIn(AsO4)2", "space_group": "I-4", "property": "electric field gradients and quadrupole couplings", "method": {"name": "r²SCAN", "program": "dft", "known_error": "In our tests on 74 crystals, 83 quadrupole couplings of various elements lay typically 10% from the measured ones, and within 25% four times in five, though small ones can be far off."}, "notes": ["The gradients are for atoms at rest. Vzz is the tensor's principal value of largest size. A coupling is the size of eQVzz/h, for the isotope's tabulated quadrupole moment Q (Stone, IAEA, INDC(NDS)-0833, 2021). A site's number counts its element's sites in the structure's order.", "Spin–orbit coupling is left out, which can move the gradients at and beside In. In our tests it moved some heavy elements' by next to nothing, and Bi's in Bi₂Se₃ by over half.", "The remaining notes are on the crystal's structure and ground state.", "The gap in r²SCAN is typically 20 to 30% too narrow, by our tests."], "values": {"sites": {"La": {"Vzz_1e21_V_per_m2": -2.8, "asymmetry": 0.0, "isotope": "139La", "quadrupole_coupling_size_MHz": 14.0, "highest_NQR_line_MHz": 2.99}, "In": {"Vzz_1e21_V_per_m2": 3.63, "asymmetry": 0.0, "isotope": "115In", "quadrupole_coupling_size_MHz": 67.7, "highest_NQR_line_MHz": 11.3}, "As1": {"Vzz_1e21_V_per_m2": 1.22, "asymmetry": 0.0, "Vzz_axis": "along c", "isotope": "75As", "quadrupole_coupling_size_MHz": 9.18, "highest_NQR_line_MHz": 4.59}, "As2": {"Vzz_1e21_V_per_m2": 8.76, "asymmetry": 0.0, "Vzz_axis": "along c", "isotope": "75As", "quadrupole_coupling_size_MHz": 65.9, "highest_NQR_line_MHz": 32.9}, "O1": {"Vzz_1e21_V_per_m2": 13.9, "asymmetry": 0.16, "isotope": "17O", "quadrupole_coupling_size_MHz": 8.63, "highest_NQR_line_MHz": 2.58}, "O2": {"Vzz_1e21_V_per_m2": 14.2, "asymmetry": 0.56, "isotope": "17O", "quadrupole_coupling_size_MHz": 8.79, "highest_NQR_line_MHz": 2.5}}}, "structure": {"cell": {"a": 5.015, "c": 11.577}, "sites": [["La", "2a", 0, 0, 0], ["In", "2c", 0, 0.5, 0.25], ["As", "2b", 0, 0, 0.5], ["As", "2d", 0, 0.5, 0.75], ["O", "8g", 0.1339, 0.2489, 0.4194], ["O", "8g", 0.1581, 0.7505, 0.8223]], "relaxed_in": "r²SCAN", "starting_structure": "a calculated one from the Alexandria database"}, "ground_state": {"method": "r²SCAN", "program": "dft", "energy_above_hull_meV_per_atom": 67, "magnetic_order": "none"}, "notes_on_the_results": {"notes": ["By Löwdin's projections, As1's p orbital along the axis of Vzz holds 0.66 electrons, and the two across it 0.66 each on average; As2's p orbital along the axis of Vzz holds 0.64 electrons, and the two across it 0.66 each on average. These counts move charge from anions to cations, so they compare only between sites with like neighbours, and to about 0.03 electron. In our tests an imbalance of under 0.2 electron followed the gradient poorly."]}, "run_times": {"this_property": ["r²SCAN single point with electric field gradients (12 atoms, 256 k-points): 21 s on 4 vCPUs (AMD EPYC).", "r²SCAN single point (12 atoms, 256 k-points): 23 s on 4 vCPUs (AMD EPYC).", "Together these used 2.9 vCPU-minutes."]}}